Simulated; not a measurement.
{"formula": "KMnF3", "space_group": "Pm-3m", "property": "magnetic order and moments", "units": {"net spin moment": "μB per formula unit", "spin moment of Mn": "μB"}, "notes": ["An atom's calculated moment is the spin within a sphere whose radius is about 0.4 of its shortest bond. That isn't what is measured: in an ionic crystal it leaves out part of the ion's spin, a tenth in one test. So no difference from a measured moment is worked out.", "The measured volume is a single paper's, mostly at room temperature, and other papers' can differ from it by 1 or 2%.", "A ground state's magnetic order is among collinear orders.", "A ground state's net spin moment is of the spins alone.", "A ground state's spin moment of Mn is of the spin within an atomic sphere.", "A hybrid's magnetic order is among a few collinear orders from r²SCAN's search.", "The starting structure is a measured one from the Crystallography Open Database, with 5 atoms in the primitive cell.", "The ground states with a U are in r²SCAN+U (U = 1.7 eV on Mn) and PBE+U (U = 3.9 eV on Mn).", "Each ground state has the lowest of a few collinear magnetic orders, which needn't be the real crystal's.", "A method without structure_from relaxed the crystal itself. Its time sums all of its runs on this crystal, with any search of magnetic orders. A method with structure_from starts from that ground state, whose runs its time leaves out, and so does one with relaxed_again_from, which then relaxes the crystal by its own method. Runs on elements and free atoms, which many crystals share, are mostly left out too. Machines differ, so like runs' times can differ severalfold. K-points are counted before symmetry."], "calculated": {"the local density approximation": [{"method": "LDA", "program": "our DFT code", "qualified_as": {"net spin moment": "in its own antiferromagnetic order"}, "values": {"magnetic order": "antiferromagnetic", "net spin moment": 0.0, "spin moment of Mn": 3.97}, "volume_above_measured_percent": -7.7, "vCPU_hours": 0.067, "longest_run": "Our DFT code, LDA single point with band energies (10 atoms, 7×7×7 k-mesh, bands at 33 k-points, spin-polarised): 7 s on 4 vCPUs (AMD EPYC)"}], "GGAs": [{"method": "AM05", "program": "VASP 6.6.1", "qualified_as": {"net spin moment": "in its own antiferromagnetic order"}, "values": {"magnetic order": "antiferromagnetic", "net spin moment": 0.0, "spin moment of Mn": 4.1}, "volume_above_measured_percent": 0.3}, {"method": "BLYP", "program": "our DFT code", "qualified_as": {"net spin moment": "in its own antiferromagnetic order"}, "values": {"magnetic order": "antiferromagnetic", "net spin moment": 0.0, "spin moment of Mn": 4.16}, "volume_above_measured_percent": 7.1, "vCPU_hours": 0.059, "longest_run": "Our DFT code, BLYP single point with band energies (10 atoms, 6×6×6 k-mesh, bands at 32 k-points, spin-polarised): 8 s on 4 vCPUs (AMD EPYC)"}, {"method": "PBE", "program": "our DFT code", "qualified_as": {"net spin moment": "in its own antiferromagnetic order"}, "values": {"magnetic order": "antiferromagnetic", "net spin moment": 0.0, "spin moment of Mn": 4.14}, "volume_above_measured_percent": 4.6, "vCPU_hours": 0.053, "longest_run": "Our DFT code, PBE single point with band energies (10 atoms, 6×6×6 k-mesh, bands at 32 k-points, spin-polarised): 7 s on 4 vCPUs (AMD EPYC)"}, {"method": "PBEsol", "program": "our DFT code", "qualified_as": {"net spin moment": "in its own antiferromagnetic order"}, "values": {"magnetic order": "antiferromagnetic", "net spin moment": 0.0, "spin moment of Mn": 4.06}, "volume_above_measured_percent": -1.8, "vCPU_hours": 0.059, "longest_run": "Our DFT code, PBEsol single point with band energies (10 atoms, 7×7×7 k-mesh, bands at 33 k-points, spin-polarised): 7 s on 4 vCPUs (AMD EPYC)"}, {"method": "revPBE", "program": "our DFT code", "qualified_as": {"net spin moment": "in its own antiferromagnetic order"}, "values": {"magnetic order": "antiferromagnetic", "net spin moment": 0.0, "spin moment of Mn": 4.2}, "volume_above_measured_percent": 9.6, "vCPU_hours": 0.052, "longest_run": "Our DFT code, revPBE single point with band energies (10 atoms, 6×6×6 k-mesh, bands at 32 k-points, spin-polarised): 7 s on 4 vCPUs (AMD EPYC)"}, {"method": "RPBE", "program": "our DFT code", "qualified_as": {"net spin moment": "in its own antiferromagnetic order"}, "values": {"magnetic order": "antiferromagnetic", "net spin moment": 0.0, "spin moment of Mn": 4.21}, "volume_above_measured_percent": 10.9, "vCPU_hours": 0.059, "longest_run": "Our DFT code, RPBE single point with band energies (10 atoms, 6×6×6 k-mesh, bands at 32 k-points, spin-polarised): 7 s on 4 vCPUs (AMD EPYC)"}], "GGAs with dispersion forces": [{"method": "BEEF-vdW", "program": "VASP 6.6.1", "qualified_as": {"net spin moment": "in its own antiferromagnetic order"}, "values": {"magnetic order": "antiferromagnetic", "net spin moment": 0.0, "spin moment of Mn": 4.22}, "volume_above_measured_percent": 8.2}, {"method": "optB86b-vdW", "program": "VASP 6.6.1", "qualified_as": {"net spin moment": "in its own antiferromagnetic order"}, "values": {"magnetic order": "antiferromagnetic", "net spin moment": 0.0, "spin moment of Mn": 4.12}, "volume_above_measured_percent": 0.9}, {"method": "optB88-vdW", "program": "VASP 6.6.1", "qualified_as": {"net spin moment": "in its own antiferromagnetic order"}, "values": {"magnetic order": "antiferromagnetic", "net spin moment": 0.0, "spin moment of Mn": 4.11}, "volume_above_measured_percent": 0.4}, {"method": "PBE+D3", "program": "our DFT code", "qualified_as": {"net spin moment": "in its own antiferromagnetic order"}, "values": {"magnetic order": "antiferromagnetic", "net spin moment": 0.0, "spin moment of Mn": 4.12}, "volume_above_measured_percent": 2.6, "vCPU_hours": 0.056, "longest_run": "Our DFT code, PBE+D3 single point with band energies (10 atoms, 7×7×7 k-mesh, bands at 33 k-points, spin-polarised): 7 s on 4 vCPUs (AMD EPYC)"}, {"method": "rev-vdW-DF2", "program": "VASP 6.6.1", "qualified_as": {"net spin moment": "in its own antiferromagnetic order"}, "values": {"magnetic order": "antiferromagnetic", "net spin moment": 0.0, "spin moment of Mn": 4.11}, "volume_above_measured_percent": 0.3}, {"method": "revPBE+D3", "program": "our DFT code", "qualified_as": {"net spin moment": "in its own antiferromagnetic order"}, "values": {"magnetic order": "antiferromagnetic", "net spin moment": 0.0, "spin moment of Mn": 4.16}, "volume_above_measured_percent": 5.5, "vCPU_hours": 0.057, "longest_run": "Our DFT code, revPBE+D3 single point with band energies (10 atoms, 6×6×6 k-mesh, bands at 32 k-points, spin-polarised): 8 s on 4 vCPUs (AMD EPYC)"}, {"method": "rVV10", "program": "VASP 6.6.1", "qualified_as": {"net spin moment": "in its own antiferromagnetic order"}, "values": {"magnetic order": "antiferromagnetic", "net spin moment": 0.0, "spin moment of Mn": 4.09}, "volume_above_measured_percent": 1.1}, {"method": "vdW-DF-cx", "program": "VASP 6.6.1", "qualified_as": {"net spin moment": "in its own antiferromagnetic order"}, "values": {"magnetic order": "antiferromagnetic", "net spin moment": 0.0, "spin moment of Mn": 4.11}, "volume_above_measured_percent": 0.1}, {"method": "vdW-DF2", "program": "VASP 6.6.1", "qualified_as": {"net spin moment": "in its own antiferromagnetic order"}, "values": {"magnetic order": "antiferromagnetic", "net spin moment": 0.0, "spin moment of Mn": 4.15}, "volume_above_measured_percent": 6.2}, {"method": "vdW-DF3-opt2", "program": "VASP 6.6.1", "qualified_as": {"net spin moment": "in its own antiferromagnetic order"}, "values": {"magnetic order": "antiferromagnetic", "net spin moment": 0.0, "spin moment of Mn": 4.09}, "volume_above_measured_percent": -0.6}], "meta-GGAs": [{"method": "LAK", "program": "VASP 6.6.1", "qualified_as": {"net spin moment": "in its own antiferromagnetic order"}, "values": {"magnetic order": "antiferromagnetic", "net spin moment": 0.0, "spin moment of Mn": 4.21}, "volume_above_measured_percent": 0.2}, {"method": "MS2", "program": "VASP 6.6.1", "qualified_as": {"net spin moment": "in its own antiferromagnetic order"}, "values": {"magnetic order": "antiferromagnetic", "net spin moment": 0.0, "spin moment of Mn": 4.16}, "volume_above_measured_percent": 0.2}, {"method": "revTPSS", "program": "VASP 6.6.1", "qualified_as": {"net spin moment": "in its own antiferromagnetic order"}, "values": {"magnetic order": "antiferromagnetic", "net spin moment": 0.0, "spin moment of Mn": 4.14}, "volume_above_measured_percent": 1.1}, {"method": "r²SCAN", "program": "our DFT code", "qualified_as": {"net spin moment": "in its own antiferromagnetic order"}, "values": {"magnetic order": "antiferromagnetic", "net spin moment": 0.0, "spin moment of Mn": 4.19}, "volume_above_measured_percent": -0.2, "vCPU_hours": 0.13, "longest_run": "Our DFT code, r²SCAN single point (10 atoms, 64 k-points, spin-polarised, light settings): 20 s on 4 vCPUs (Intel Xeon)"}, {"method": "r²SCAN", "program": "VASP 6.6.1", "qualified_as": {"net spin moment": "in its own antiferromagnetic order"}, "values": {"magnetic order": "antiferromagnetic", "net spin moment": 0.0, "spin moment of Mn": 4.2}, "volume_above_measured_percent": -0.3}, {"method": "r²SCAN+D3", "program": "our DFT code", "qualified_as": {"net spin moment": "in its own antiferromagnetic order"}, "values": {"magnetic order": "antiferromagnetic", "net spin moment": 0.0, "spin moment of Mn": 4.18}, "volume_above_measured_percent": -1.1, "vCPU_hours": 0.068, "longest_run": "Our DFT code, r²SCAN+D3 single point with band energies (10 atoms, 7×7×7 k-mesh, bands at 33 k-points, spin-polarised): 9 s on 4 vCPUs (AMD EPYC)"}, {"method": "r²SCAN+D4", "program": "our DFT code", "qualified_as": {"net spin moment": "in its own antiferromagnetic order"}, "values": {"magnetic order": "antiferromagnetic", "net spin moment": 0.0, "spin moment of Mn": 4.19}, "volume_above_measured_percent": -0.7, "vCPU_hours": 0.13, "longest_run": "Our DFT code, r²SCAN+D4 single point (10 atoms, 4×4×4 k-mesh, spin-polarised, light settings): 20 s on 4 vCPUs (Intel Xeon)"}, {"method": "r²SCAN+rVV10", "program": "our DFT code", "qualified_as": {"net spin moment": "in its own antiferromagnetic order"}, "values": {"magnetic order": "antiferromagnetic", "net spin moment": 0.0, "spin moment of Mn": 4.18}, "volume_above_measured_percent": -1.6, "vCPU_hours": 0.084, "longest_run": "Our DFT code, r²SCAN+rVV10 single point with band energies (10 atoms, 7×7×7 k-mesh, bands at 12 k-points, spin-polarised): 7 s on 4 vCPUs (AMD EPYC)"}, {"method": "SCAN", "program": "VASP 6.6.1", "qualified_as": {"net spin moment": "in its own antiferromagnetic order"}, "values": {"magnetic order": "antiferromagnetic", "net spin moment": 0.0, "spin moment of Mn": 4.18}, "volume_above_measured_percent": -1.4}], "functionals with a Hubbard U": [{"method": "PBE+U", "program": "our DFT code", "qualified_as": {"net spin moment": "in its own antiferromagnetic order"}, "values": {"magnetic order": "antiferromagnetic", "net spin moment": 0.0, "spin moment of Mn": 4.25}, "volume_above_measured_percent": 6.5, "vCPU_hours": 0.059, "longest_run": "Our DFT code, PBE+U single point with band energies (10 atoms, 6×6×6 k-mesh, bands at 32 k-points, spin-polarised): 7 s on 4 vCPUs (AMD EPYC)"}, {"method": "r²SCAN+U", "program": "our DFT code", "qualified_as": {"net spin moment": "in its own antiferromagnetic order"}, "values": {"magnetic order": "antiferromagnetic", "net spin moment": 0.0, "spin moment of Mn": 4.23}, "volume_above_measured_percent": 0.6, "vCPU_hours": 0.067, "longest_run": "Our DFT code, r²SCAN+U single point with band energies (10 atoms, 7×7×7 k-mesh, bands at 33 k-points, spin-polarised): 9 s on 4 vCPUs (AMD EPYC)"}], "hybrid functionals": [{"method": "B3LYP", "program": "our DFT code", "qualified_as": {"net spin moment": "in its own antiferromagnetic order"}, "values": {"magnetic order": "antiferromagnetic", "net spin moment": 0.0, "spin moment of Mn": 4.24}, "volume_above_measured_percent": 3.2, "vCPU_hours": 0.58, "longest_run": "Our DFT code, B3LYP single point (10 atoms, 3×3×3 k-mesh, spin-polarised): 23 s on 16 vCPUs (Intel Xeon)"}, {"method": "HSE06", "program": "our DFT code", "qualified_as": {"net spin moment": "in its own antiferromagnetic order"}, "values": {"magnetic order": "antiferromagnetic", "net spin moment": 0.0, "spin moment of Mn": 4.25}, "volume_above_measured_percent": 1.4, "vCPU_hours": 0.79, "longest_run": "Our DFT code, HSE06 relaxation (5 atoms, 54 k-points, spin-polarised, 4 steps): 50 s on 16 vCPUs (Intel Xeon)"}, {"method": "HSE06+D3", "program": "our DFT code", "qualified_as": {"net spin moment": "in its own antiferromagnetic order"}, "values": {"magnetic order": "antiferromagnetic", "net spin moment": 0.0, "spin moment of Mn": 4.23}, "volume_above_measured_percent": -1.0, "vCPU_hours": 0.57, "longest_run": "Our DFT code, HSE06+D3 single point (10 atoms, 3×3×3 k-mesh, spin-polarised): 39 s on 16 vCPUs (AMD EPYC)"}, {"method": "HSEsol", "program": "our DFT code", "qualified_as": {"net spin moment": "in its own antiferromagnetic order"}, "values": {"magnetic order": "antiferromagnetic", "net spin moment": 0.0, "spin moment of Mn": 4.21}, "volume_above_measured_percent": -2.5, "vCPU_hours": 1.6, "longest_run": "Our DFT code, HSEsol relaxation (10 atoms, 3×3×3 k-mesh, spin-polarised, 4 steps): 3.5 min on 16 vCPUs (Intel Xeon)"}, {"method": "PBE0", "program": "our DFT code", "qualified_as": {"net spin moment": "in its own antiferromagnetic order"}, "values": {"magnetic order": "antiferromagnetic", "net spin moment": 0.0, "spin moment of Mn": 4.25}, "volume_above_measured_percent": 1.4, "vCPU_hours": 0.82, "longest_run": "Our DFT code, PBE0 single point (10 atoms, 3×3×3 k-mesh, spin-polarised): 67 s on 16 vCPUs (Intel Xeon)"}, {"method": "r²SCAN0", "program": "our DFT code", "qualified_as": {"net spin moment": "in its own antiferromagnetic order"}, "values": {"magnetic order": "antiferromagnetic", "net spin moment": 0.0, "spin moment of Mn": 4.26}, "volume_above_measured_percent": -1.7, "vCPU_hours": 0.62, "longest_run": "Our DFT code, r²SCAN0 single point (10 atoms, 3×3×3 k-mesh, spin-polarised): 31 s on 16 vCPUs (AMD EPYC)"}, {"method": "r²SCANh", "program": "our DFT code", "qualified_as": {"net spin moment": "in its own antiferromagnetic order"}, "values": {"magnetic order": "antiferromagnetic", "net spin moment": 0.0, "spin moment of Mn": 4.22}, "volume_above_measured_percent": -1.2, "vCPU_hours": 0.61, "longest_run": "Our DFT code, r²SCANh relaxation (10 atoms, 3×3×3 k-mesh, spin-polarised, 4 steps): 35 s on 16 vCPUs (Intel Xeon)"}]}, "without_a_value": [{"methods": ["OFR2 in VASP"], "why": "Our set-up doesn't run it."}]}